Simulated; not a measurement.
{"series": "Capture at the levels of Ga_Al–N_O in α-Al₂O₃", "what_changes": "the charge", "about": "These values are gathered from the members' own records, and the series may have further members that aren't given here. A pair of members is compared in the methods that have both. The methods disagree on it if two put it in opposite orders, each by more than any stated margin, and it's otherwise too close to tell if one is within that margin. Signs are counted likewise. A percentage is null where the mean size is within the margin. Agreement between methods doesn't show that they're right.", "quantities": [{"quantity": "the level above the valence band, in eV", "methods_and_checks": ["DFT, in supercells of 120 to 224 sites, with the screened hybrid HSE06, r²SCAN with 1/ε∞ of exact exchange (DD-r²SCAN), the middle-range hybrid HISS and plain r²SCAN. Each has its own band edges and its own curves, along the line between the two charges' minima. A small v is a vacancy. HSE06's levels passed their lab check, missing 55 measured ones, mostly in Si, Ge and GaN, by 0.13 eV on average (10% of the gap), while HISS's and r²SCAN's failed it. HSE06's differences within a host missed by 0.14 eV, nearly their own mean size, its only three in oxides were about 0.4 eV too shallow, and no gate oxide or silicon nitride was checked."], "members": [{"member": "(+3/+2)", "note": "Its own record has further notes. In Ga_Al–N_O(+3), N has left its site. It's outside the gap in r²SCAN.", "HSE06": 0.99, "DD-r²SCAN": 1.79, "HISS": 1.53, "r²SCAN": -0.05}, {"member": "(+2/+1)", "note": "Its own record has further notes.", "HSE06": 1.2, "DD-r²SCAN": 2.31, "HISS": 1.85, "r²SCAN": 0.42}, {"member": "(+1/0)", "note": "Its own record has further notes.", "HSE06": 1.31, "DD-r²SCAN": 2.05, "HISS": 1.76, "r²SCAN": 0.33}, {"member": "(0/-1)", "HSE06": 2.71, "DD-r²SCAN": 3.89, "HISS": 3.38}]}, {"quantity": "the mean of the two charges' relaxation energies, in eV", "methods_and_checks": ["DFT, in supercells of 120 to 224 sites, with the screened hybrid HSE06, r²SCAN with 1/ε∞ of exact exchange (DD-r²SCAN), the middle-range hybrid HISS and plain r²SCAN. Each has its own band edges and its own curves, along the line between the two charges' minima. A small v is a vacancy. These missed their lab check: 20 in HSE06, mostly in GaN, were too large by 0.17 eV on average (53% of their mean), as an offset and not a factor, though changes within a host were good to 28%."], "members": [{"member": "(+3/+2)", "note": "Its own record has further notes. In Ga_Al–N_O(+3), N has left its site. r²SCAN's rests on an extended curve.", "HSE06": 3.73, "DD-r²SCAN": 4.16, "HISS": 4.26, "r²SCAN": 3.23}, {"member": "(+2/+1)", "note": "Its own record has further notes. r²SCAN's rests on an extended curve.", "HSE06": 1.67, "DD-r²SCAN": 1.86, "HISS": 1.86, "r²SCAN": 1.49}, {"member": "(+1/0)", "note": "Its own record has further notes.", "HSE06": 3.52, "DD-r²SCAN": 3.88, "HISS": 4.04, "r²SCAN": 2.89}, {"member": "(0/-1)", "HSE06": 1.45, "DD-r²SCAN": 1.56, "HISS": 1.57, "r²SCAN": 1.37}], "agreement": {"margin": 0.03, "all methods": {"on_each_member's_sign": {"agree": 4, "disagree": 0}, "on_each_pair's_order": {"agree": 6, "disagree": 0}}, "DD-r²SCAN against HSE06": {"on_each_member's_sign": {"agree": 4, "disagree": 0}, "on_each_pair's_order": {"agree": 6, "disagree": 0}, "mean_difference": 0.273, "mean_absolute_difference_as_percent_of_the_mean_size": 10.5, "mean_absolute_difference_in_changes_between_members_as_percent_of_their_mean_size": 13.0}, "HISS against HSE06": {"on_each_member's_sign": {"agree": 4, "disagree": 0}, "on_each_pair's_order": {"agree": 6, "disagree": 0}, "mean_difference": 0.34, "mean_absolute_difference_as_percent_of_the_mean_size": 13.1, "mean_absolute_difference_in_changes_between_members_as_percent_of_their_mean_size": 18.0}, "r²SCAN against HSE06": {"on_each_member's_sign": {"agree": 4, "disagree": 0}, "on_each_pair's_order": {"agree": 6, "disagree": 0}, "mean_difference": -0.347, "mean_absolute_difference_as_percent_of_the_mean_size": 13.4, "mean_absolute_difference_in_changes_between_members_as_percent_of_their_mean_size": 22.7}}}, {"quantity": "the classical barrier to capturing an electron, in eV, where the level is in the gap and the curves give one under 2.5", "methods_and_checks": ["DFT, in supercells of 120 to 224 sites, with the screened hybrid HSE06, r²SCAN with 1/ε∞ of exact exchange (DD-r²SCAN), the middle-range hybrid HISS and plain r²SCAN. Each has its own band edges and its own curves, along the line between the two charges' minima. A small v is a vacancy. These missed their lab check: half of 16 in HSE06 were 0.12 to 2.3 eV where the measured activation energy is under 0.09, so a high one doesn't show that the real capture is slow."], "members": [{"member": "(+3/+2)", "note": "Its own record has further notes. In Ga_Al–N_O(+3), N has left its site. HSE06's is 0.4 to 1.4, by where the extension begins. In HSE06 the range of the electron's barrier includes an extension from a point at which two orbitals seem to mix, which tends to be too high."}, {"member": "(+2/+1)", "note": "Its own record has further notes. HSE06's is over 2.5."}, {"member": "(+1/0)", "note": "Its own record has further notes. HSE06's rests on an extended curve."}, {"member": "(0/-1)", "note": "HSE06's is over 2.5.", "r²SCAN": 2.43}]}, {"quantity": "the classical barrier to capturing a hole, in eV, where the level is in the gap and the curves give one under 2.5", "methods_and_checks": ["DFT, in supercells of 120 to 224 sites, with the screened hybrid HSE06, r²SCAN with 1/ε∞ of exact exchange (DD-r²SCAN), the middle-range hybrid HISS and plain r²SCAN. Each has its own band edges and its own curves, along the line between the two charges' minima. A small v is a vacancy. These missed their lab check: half of 16 in HSE06 were 0.12 to 2.3 eV where the measured activation energy is under 0.09, so a high one doesn't show that the real capture is slow."], "members": [{"member": "(+3/+2)", "note": "Its own record has further notes. In Ga_Al–N_O(+3), N has left its site.", "HSE06": 0.52, "DD-r²SCAN": 0.26, "HISS": 0.43}, {"member": "(+2/+1)", "note": "Its own record has further notes.", "HSE06": 0.03, "DD-r²SCAN": 0.04, "HISS": 0.0, "r²SCAN": 0.19}, {"member": "(+1/0)", "note": "Its own record has further notes.", "HSE06": 0.18, "DD-r²SCAN": 0.02, "HISS": 0.14, "r²SCAN": 0.38}, {"member": "(0/-1)", "note": "HSE06's, DD-r²SCAN's and r²SCAN's rest on an extended curve.", "HSE06": 0.35, "DD-r²SCAN": 1.03, "HISS": 0.6, "r²SCAN": 0.11}], "agreement": {"margin": 0.03, "all methods": {"on_each_member's_sign": {"disagree": 0}}, "DD-r²SCAN against HSE06": {"on_each_member's_sign": {"disagree": 0}, "on_each_pair's_order": {"agree": 4}, "mean_difference": 0.0675, "mean_absolute_difference_as_percent_of_the_mean_size": 102.8, "mean_absolute_difference_in_changes_between_members_as_percent_of_their_mean_size": 182.3}, "HISS against HSE06": {"on_each_member's_sign": {"disagree": 0}, "on_each_pair's_order": {"agree": 5}, "mean_difference": 0.0225, "mean_absolute_difference_as_percent_of_the_mean_size": 38.0, "mean_absolute_difference_in_changes_between_members_as_percent_of_their_mean_size": 62.8}, "r²SCAN against HSE06": {"on_each_member's_sign": {"disagree": 0}, "mean_difference": 0.04, "mean_absolute_difference_as_percent_of_the_mean_size": 107.1, "mean_absolute_difference_in_changes_between_members_as_percent_of_their_mean_size": 137.5}}}]}